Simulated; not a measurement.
{"formula": "RbAuBr2Cl2", "space_group": "C2/c", "property": "lattice thermal conductivity", "of": {"temperature_K": 600}, "method": {"name": "the phonons' Boltzmann equation with three-phonon, four-phonon and isotope scattering, and wave-like tunnelling between branches, on forces from r²SCAN+rVV10", "program": "The DFT code, phono3py 4.13 and FourPhonon 1.3, with our own scripts for the force constants", "known_error": "In our tests near 300 K, some in PBEsol, crystals that were too anharmonic for this method or had imaginary modes came out at 0.3 to 4 times the measured value."}, "notes": ["Br and Cl are ordered here on sites with like surroundings, over which a real sample may mix them at random. The conductivity is the ordered model's. Scattering by disorder is left out, so the disordered alloy's may be several times lower, above all where it mixes unlike masses.", "Wavevectors q are in the reciprocal axes of the conventional cell.", "The values leave out spin–orbit coupling.", "The remaining notes are on the crystal's structure and ground state.", "In our tests on compounds of Rh, Ir, Pd, Pt or Au with oxygen or a halogen, the gap in r²SCAN+rVV10 was typically 30 to 50% narrower than HSE06's, which may itself be too wide."], "caution": "Some of these results are doubtful; see the notes after them.", "structure": {"cell": {"a": 12.636, "b": 5.881, "c": 9.867, "beta": 103}, "sites": [["Rb", "4e", 0, 0.22, 0.25], ["Au", "4c", 0.25, 0.25, 0], ["Br", "8f", 0.23, 0.0715, 0.6517], ["Cl", "8f", 0.0639, 0.2735, 0.9317]], "relaxed_in": "r²SCAN+rVV10", "starting_structure": "a calculated one, made by putting other elements into a structure from the Materials Project or the Crystallography Open Database and relaxing it with the learned potential PET-OMat"}, "values": {"conductivity_W_per_m_K": null}, "ground_state": {"method": "r²SCAN+rVV10", "program": "dft", "energy_above_hull_meV_per_atom": 0, "magnetic_order": "none"}, "notes_on_the_results": {"notes": ["The conductivity isn't settled, since at 600 K the calculated widths of its phonons are on average 17.9% of their frequencies, counting none as over 100%, and we trust this perturbation theory only up to 8%. Without four-phonon scattering, whose calculated rates are unsure once they are so high, the mean width would be 10.6%. The fitted force constants give no imaginary phonon.", "The solution itself came to 0.29 W/(m K), as a mean over directions. That and the figures below may be far off, and count as no values. In our tests, crystals that were too anharmonic mostly came out at 0.4 to 0.9 times their measured conductivities, but CuI at 4 times. The force constants were fitted to the forces in 118 randomly displaced supercells, with Born charges found by perturbation theory with r²SCAN.", "By direction, the solution came to 0.34 W/(m K) along a, 0.29 along b and 0.25 along c.", "The heat capacity is 1.38 MJ/(m³ K). In displacements as large as classical thermal motion's, the cubic forces are 30% of the harmonic ones. The strongest bonds set that figure, which says little of a loosely held atom. Over all the modes, most of which carry little heat, the phonons' widths are on average 17.9% of their frequencies, and would be 10.6% without four-phonon scattering. Four-phonon collisions make 27% of the scattering of those that carry the heat.", "Half of the heat is carried by phonons below 20 cm⁻¹, and nine tenths below 52, in a spectrum that reaches 356 and whose widest gap runs from 246 to 322. Half is carried by free paths of over 2.8 nm, in modes that hold 1.1% of the heat capacity. Half is carried by phonons that are faster than 1.2 km/s, and half by those that live longer than 2.2 ps. These medians follow whichever modes still carry the heat, so more scattering can raise them.", "By frequency, in steps of 10 cm⁻¹ from zero, the shares of the heat are 15, 34, 25, 10, 6, 4 and 2%, with 5% above 70. By branch, counted from the lowest at each wavevector, the first 6 carry 26, 25, 21, 7, 4 and 2%, and the other 30 together 14%.", "These are the 8 modes with the largest shares of the heat on this mesh of 770 wavevectors, each with its number of equivalent wavevectors, its frequency, speed and lifetime, and their joint share: branch 1 at q = (0, 0, 1/7), ×2, 5 cm⁻¹, 1.4 km/s, 42 ps, 3.3%; branch 3 at q = (0, 0, 1/7), ×2, 11 cm⁻¹, 2.2 km/s, 12 ps, 2.3%; branch 1 at q = (1/5, 0, 0), ×2, 5 cm⁻¹, 1.1 km/s, 32 ps, 1.7%; branch 3 at q = (0, 1/11, 1/7), ×4, 18 cm⁻¹, 2.4 km/s, 4.0 ps, 1.7%; branch 3 at q = (0, 1/11, 0), ×2, 11 cm⁻¹, 2.0 km/s, 8.9 ps, 1.6%; branch 3 at q = (1/5, 0, 0), ×2, 13 cm⁻¹, 2.3 km/s, 6.2 ps, 1.5%; branch 3 at q = (1/5, 1/11, −1/7), ×4, 20 cm⁻¹, 2.4 km/s, 3.6 ps, 1.5%; branch 2 at q = (1/5, 1/11, 0), ×4, 11 cm⁻¹, 1.6 km/s, 7.2 ps, 1.4%. The modes nearest Γ also stand for the longer waves that the mesh misses, so their shares, and those of the lowest frequencies, depend on the mesh. The four-phonon rates are sampled at random, so the lifetime and share of a mode that is scattered mostly that way can be far off.", "It would be 17% higher without four-phonon scattering, the same with one isotope of each element, and the same by relaxation times. Tunnelling between modes gives 56% of it, or 0.17 W/(m K), which is left out of the shares of the heat above. Our own correction for the longest sound waves, which phono3py's mesh samples poorly, gives 5% of the conductivity. In grains of 100 nm, whose walls scatter every phonon, it is 0.28 W/(m K), or 97% as much. That includes 0.17 W/(m K) of tunnelling, which was calculated again with the walls' scattering added to the modes' widths. Of the heat in those grains, tunnelling aside, half is carried below 21 cm⁻¹ and nine tenths below 55, and the lowest three branches carry 71%. With tunnelling, the conductivity within such a grain is 0.33 W/(m K) along a, 0.28 along b and 0.24 along c. Tunnelling isn't calculated again for the mean values without four-phonon scattering and with one isotope of each element, but is held at 0.17 W/(m K).", "By the fitted force constants, the lowest optical mode at Γ is 30 cm⁻¹, moving the atoms mostly along a, with 47% of its kinetic energy on Au, 33% on Br and 17% on Cl; and the lowest mode of the waves that double the cell, at q = (0, 0, 1/2), is 17 cm⁻¹, moving the atoms mostly along a, with 36% of its kinetic energy on Au, 31% on Br, 18% on Rb and 15% on Cl. Under 40 cm⁻¹ the fit can be off by tens of cm⁻¹, and can hide a weak instability. A mode can be low because its atoms are heavy, so these shares needn't show which atom is held most loosely.", "At 600 K its phonons are strongly damped. Heat then also shifts their frequencies, which is left out, and can change the value by a third or more.", "A separate calculation of its harmonic spectrum, by frozen waves, found no imaginary mode at its own wavevectors."]}, "run_times": {"this_property": ["Drawing of randomly displaced supercells: 1 s on 4 vCPUs (Intel Xeon).", "r²SCAN+rVV10 single point, 122 runs: from 8 s (36 atoms, 6 k-points) to 69 s (60 atoms, 12 k-points) on 16 vCPUs (Intel Xeon), summing to 42 min.", "r²SCAN DFPT permittivity and Born charges with their ground state (12 atoms, 50 k-points, further k-points of its own for the field's response): 17 s on 16 vCPUs (Intel Xeon).", "phono3py and FourPhonon, phonon Boltzmann transport with three-phonon scattering and randomly sampled four-phonon processes, after a fit of force constants to given forces (12 atoms, 770 three-phonon q-points): 6.3 min on 16 vCPUs (Intel Xeon).", "Together these used 13 vCPU-hours."]}}